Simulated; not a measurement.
{"formula": "Zr6SnTe", "space_group": "Pm-3", "property": "plasma frequency and Fermi velocity", "method": {"name": "r²SCAN", "program": "The DFT code and BoltzTraP2 26.3.1", "known_error": "In our tests on 28 metals, its plasma frequencies missed the measured ones by 13% in the median and were mostly too high, most of all in the magnets Fe and FeSn, at 1.7 and 2.6 times the measured."}, "notes": ["BoltzTraP2 interpolated the bands from 88 irreducible k-points. The sums over the Fermi surface are at 300 K, without spin–orbit coupling. The plasma frequency is Drude's, unscreened. All electrons are taken to have one mean free path λ, which isn't calculated. Correlations that make electrons heavier are left out."], "structure": {"cell": {"a": 5.616}, "sites": [["Zr", "6f", 0.2468, 0, 0.5], ["Sn", "1a", 0, 0, 0], ["Te", "1b", 0.5, 0.5, 0.5]], "relaxed_in": "r²SCAN", "starting_structure": "a calculated one from the Alexandria database"}, "values": {"plasma_frequency_eV": 3.63, "rms_fermi_velocity_1e5_m_per_s": 3.18, "resistivity_times_mean_free_path_1e-16_ohm_m2": 12.8}, "ground_state": {"method": "r²SCAN", "program": "dft", "energy_above_hull_meV_per_atom": 92, "magnetic_order": "none"}, "notes_on_the_results": {"notes": ["On their own k-mesh, these sums have 1.10 states per eV and atom at the Fermi level."]}, "run_times": {"this_property": ["r²SCAN single point with band energies, 2 runs (8 atoms, 250 k-points): 13 s (bands at 35 k-points) and 18 s (bands at 88 k-points) on 4 vCPUs (AMD EPYC).", "r²SCAN single point with band energies (8 atoms, 250 k-points, bands at 320 k-points): 16 s on 16 vCPUs (Intel Xeon).", "BoltzTraP2, band interpolation and Boltzmann transport, 2 runs (8 atoms, 7 bands): 4 s (88 irreducible k-points) and 5 s (35 irreducible k-points) on 4 vCPUs (Intel Xeon).", "Together these used 6.9 vCPU-minutes."]}}